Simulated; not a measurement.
{"formula": "YAu2Sn", "space_group": "P6_3/mmc", "property": "optical response and colour of a metal", "method": {"name": "r²SCAN", "program": "dft", "known_error": "In our tests on 21 metals, its reflectance near 633 nm missed the measured one by 4 percentage points in the median, but by 19 to 28 in copper, TiN and AuAl₂, and in an earlier test by 38 in VN."}, "notes": ["The spectrum is that of independent particles, without local fields or spin–orbit coupling. The free electrons' damping isn't calculated, but taken as 0.1 eV. The transitions between bands are smeared by 0.1 eV, and their lifetimes, which would smooth peaks and dips, are left out.", "A reflectance is a flat surface's at normal incidence, and the colour is that of its mirror reflection in daylight. They and ε are means over polarisations. The film is free-standing and has that mean ε, and the sunlight is AM1.5G. The sphere is far smaller than the wavelength, and a value for a range is a mean over photon energy. The dip is the lowest clear local minimum from 390 to 750 nm, and its place is only rough.", "r²SCAN puts the filled d bands of Au too high, so any transitions from them begin too low, in a true metal by some tenths of an eV.", "The lowest plasmon is taken as the first energy at which ε₁ rises through zero with an ε₂ under 2, or under 5 if that zero is sharp. The strongest peak of energy loss can lie far higher. Over 8 eV ε₁ often grazes zero, so the plasmon can be many eV wide, and another zero could have counted. Its energy hasn't been tested against measurement."], "values": {"unscreened_plasma_energy_of_free_electrons_eV": 4.62, "least_unscreened_plasma_energy_over_polarisations_eV": 3.52, "polarisation_of_plasmon_and_onset": "across c", "lowest_plasmon_eV": 12.25, "interband_onset_eV": null, "reflectance_percent": {"450 nm": 51, "550 nm": 50, "633 nm": 54, "650 nm": 51}, "permittivity_at_633_nm": {"ε1": 3.5, "ε2": 22}, "dip_in_reflectance": {"wavelength_nm": 700, "reflectance_percent": 44}, "interband_ε2": {"0.5 eV": 84, "0.75 eV": 49, "1 eV": 26, "1.25 eV": 15, "1.5 eV": 12, "2 eV": 22, "3 eV": 13, "5 eV": 7.0}, "colour_CIELAB": {"L*": 77, "a*": 3, "b*": 0, "C*": 3}, "sunlight_absorbed_by_an_opaque_piece_percent": 41, "daylight_through_a_10_nm_film_percent": 25, "width_of_hyperbolic_range_eV": 0.0, "absorption_of_a_small_sphere_in_water_um2_per_um3": {"400 to 700 nm": 15, "700 to 1350 nm": 7.6}, "mean_interband_ε2_from_800_to_2500_nm": 33}, "structure": {"cell": {"a": 4.642, "c": 9.486}, "sites": [["Y", "2c", "1/3", "2/3", 0.25], ["Au", "4f", "1/3", "2/3", 0.6008], ["Sn", "2a", 0, 0, 0]], "relaxed_in": "r²SCAN", "starting_structure": "a calculated one from the Open Quantum Materials Database"}, "ground_state": {"method": "r²SCAN", "program": "dft", "energy_above_hull_meV_per_atom": 19, "magnetic_order": "none"}, "notes_on_the_results": {"notes": ["The free electrons' plasma energy is 4.62 eV (5.1 across c and 3.5 along c). The plasmon is given for light polarised across c, where the crystal conducts best. That polarisation's ε₁ first rises through zero at 1.73 eV, but with an ε₂ of 13 that is too damped to count as a plasmon. The lowest zero that is sharp, or has little loss, is the plasmon at 12.25 eV.", "Up to 8 eV, the mean ε₂ of the transitions between bands has a local peak of 22 at 2.0 eV. For light polarised across c, the ε₂ of the transitions between bands is already over 1 at 0.3 eV, the lowest energy that is looked at, so no onset is given. A clear window, in which it stays under 1 just above the plasmon, is looked for only where the plasmon lies under 5 eV.", "Between 0.5 and 5 eV, a small sphere of it in water absorbs with its most prominent peak at 1.64 eV, where its cross-section for each volume is 12 μm² per μm³ and ε is −3.2 + 13i for the polarisation that absorbs most. By 5 eV that cross-section has risen further, to 66. The sphere's plasmon needs ε₁ near −3.5 and a small ε₂.", "From 5.02 eV to 6.42 eV, ε₁ is negative for one polarisation and positive for another, and that is the widest of several such stretches. But to count as hyperbolic it has to be larger in size than ε₂ in both, and no such range is 0.05 eV wide. Within that stretch it comes nearest at 5.68 eV, where ε is −2.2 + 6.6i across c and 1.5 + 5.3i along c."]}, "run_times": {"this_property": ["r²SCAN single point with independent-particle optics (8 atoms, 500 k-points, 125 bands, k·p interpolation between the k-points): 72 s on 4 vCPUs (AMD EPYC)."]}}